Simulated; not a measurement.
{"formula": "Hf3Ni4Bi2Sb2", "space_group": "I-42m", "property": "spin–orbit splittings at the band edges", "method": {"name": "r²SCAN with spin–orbit coupling", "program": "dft", "known_error": "In our tests on 11 semiconductors with no atom heavier than tellurium, r²SCAN's split-off energies were typically 5% under the measured ones (in Carrier and Wei, arXiv:cond-mat/0403409), while its gaps are usually too narrow, and its spin splittings have had only one test against measurement (Sakano et al., arXiv:1205.3005)."}, "notes": ["The bands, and so the gap, were made self-consistent with spin–orbit coupling, with no atom moved.", "Coordinates of k are in the reciprocal axes of the conventional cell.", "The remaining notes are on the crystal's structure and ground state.", "Without spin–orbit coupling, the gap in r²SCAN of a compound of Pb, Bi or Po can be far wider than the real one, as it is in PbTe and Bi₂Te₃."], "caution": "Some of these results are doubtful; see the notes after them.", "values": {"r²SCAN_gap_without_the_coupling_eV": 0.5, "r²SCAN_gap_with_the_coupling_eV": 0.5, "valence_top_at": "near k = (0.52, 0.48, 0)", "conduction_bottom_at": "zone-boundary point k = (0, 0, 1)", "valence_spin_splitting_meV": 33, "valence_spin_splitting_coefficient_α_eV_Å": 0.54, "conduction_spin_splitting_meV": 0, "conduction_spin_splitting_coefficient_α_eV_Å": 0.22}, "structure": {"cell": {"a": 6.09, "c": 12.142}, "sites": [["Hf", "2a", 0, 0, 0], ["Hf", "4d", 0, 0.5, 0.25], ["Ni", "8i", 0.2375, 0.2375, 0.1335], ["Bi", "4c", 0, 0.5, 0], ["Sb", "4e", 0, 0, 0.2618]], "relaxed_in": "r²SCAN", "starting_structure": "a calculated one from the Open Quantum Materials Database"}, "ground_state": {"method": "r²SCAN", "program": "dft", "energy_above_hull_meV_per_atom": 0, "magnetic_order": "none"}, "notes_on_the_results": {"notes": ["In so narrow a gap the coupling may have inverted the bands, which this calculation doesn't check.", "Without the coupling, the conduction edge at the zone-boundary point k = (0, 0, 1) has three levels within 169 meV. With it, the second pair of levels there lies 136 meV higher than the first, and the third 183 meV higher. The closest fit to one threefold level has a split-off energy of 58 meV. That doesn't count as a value, since the fit misses one of the levels by 10 meV.", "Without the coupling, the valence edge isn't a threefold level that lies clear of the other bands, so it gets no split-off energy.", "Spins at the valence edge: the band's two branches lie 33 meV apart. The edge lies 0.030 Å⁻¹ from the zone-boundary point k = (0.5, 0.5, 0), where time reversal makes them meet, and 8.0 meV higher than the band there. Near that point they part by 2αk, with a linear coefficient α of 0.54 eV Å along [1 −1 0], 0.08 along [1 1 0], and next to nothing at right angles to both. The spins keep mostly to one axis, along [1 1 0]. Their component along it makes up 98% of their squared length, with each direction of k weighted by its splitting squared. The points that are equivalent to it, or nearly, have other axes, and over them all the share is 50%. Rashba's pattern makes up 36% of the spins' squared length, with the same weights.", "Spins at the conduction edge: the band's two branches lie within 1 meV of each other. Near the zone-boundary point k = (0, 0, 1) they part by 2αk, with a linear coefficient α of 0.22 eV Å across [0 0 1] and next to nothing along it. The spins turn the opposite way to k as k goes round the point, in Dresselhaus's pattern. Their component along any one axis makes up at most 50% of their squared length, with each direction of k weighted by its splitting squared. Rashba's pattern makes up 0% of the spins' squared length, with the same weights."]}, "run_times": {"this_property": ["r²SCAN+SOC single point with band energies (11 atoms, 75 k-points, with a search for the band edges over many further k-points): 57 s on 16 vCPUs (AMD EPYC)."]}}